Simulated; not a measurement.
{"formula": "YPt2In7", "space_group": "I4/mmm", "property": "electric field gradients and quadrupole couplings", "method": {"name": "r²SCAN", "program": "our DFT code", "known_error": "In our tests on 74 crystals, 83 quadrupole couplings of various elements lay typically 10% from the measured ones, and within 25% four times in five, though small ones can be far off."}, "notes": ["The gradients are for atoms at rest. Vzz is the tensor's principal value of largest size. A coupling is the size of eQVzz/h, for the isotope's tabulated quadrupole moment Q (Stone, IAEA, INDC(NDS)-0833, 2021). A site's number counts its element's sites in the structure's order. The gradients are calculated with harder PAW data than usual, which can change the gradients at elements other than Pt by about a tenth.", "Spin–orbit coupling is left out, which can move the gradients at and beside Pt and In. In our tests it moved some heavy elements' by next to nothing, and Bi's in Bi₂Se₃ by over half.", "The gradient at Pt is what is left of large parts that cancel. In our repeats of gradients over 0.3 × 10²¹ V/m² that passed our other checks, our DFT code's and VASP's sizes differed by over a quarter at 3 of 36 sites of Pd and 12 of 55 of Pt."], "caution": "Some of these results are doubtful; see the notes after them.", "structure": {"cell": {"a": 4.599, "c": 21.607}, "sites": [["Y", "2a", 0, 0, 0], ["Pt", "4e", 0, 0, 0.1739], ["In", "2b", 0, 0, 0.5], ["In", "4d", 0, 0.5, 0.25], ["In", "8g", 0, 0.5, 0.1058]], "relaxed_in": "r²SCAN", "starting_structure": "a guess, made by putting other elements into another crystal's structure, and relaxing or resizing it with learned potentials"}, "values": {"sites": {"Y": {"Vzz_1e21_V_per_m2": 0.16, "asymmetry": 0.0}, "In1": {"Vzz_1e21_V_per_m2": 9.51, "asymmetry": 0.0, "isotope": "115In", "quadrupole_coupling_size_MHz": 178, "highest_NQR_line_MHz": 29.6}, "In2": {"Vzz_1e21_V_per_m2": -3.33, "asymmetry": 0.0, "isotope": "115In", "quadrupole_coupling_size_MHz": 62.2, "highest_NQR_line_MHz": 10.4}, "In3": {"Vzz_1e21_V_per_m2": 20.4, "asymmetry": 0.46, "isotope": "115In", "quadrupole_coupling_size_MHz": 380, "highest_NQR_line_MHz": 62.3}}}, "ground_state": {"method": "r²SCAN", "program": "our DFT code", "energy_above_hull_meV_per_atom": 0, "magnetic_order": "none"}, "notes_on_the_results": {"notes": ["At Pt, a coarser mesh of k-points changes the gradient by 24%.", "By Löwdin's projections, Pt's d orbitals hold 9.08 electrons, and dxy + dx²−y² − (dxz + dyz)/2 − dz² is −0.03, with z along the axis of Vzz. These counts move charge from anions to cations, so they compare only between sites with like neighbours, and to about 0.03 electron. A positive imbalance makes Vzz more positive, but uneven p orbitals, which aren't counted, often outweigh it.", "At Y, In1, In2 and In3, a coarser mesh of k-points may change the gradient by up to a quarter, or by 0.04 × 10²¹ V/m² where it is small."]}, "run_times": {"this_property": ["Our DFT code, r²SCAN single point with electric field gradients (10 atoms, 1,944 k-points, 800 eV cutoff): 75 s on 16 vCPUs (AMD EPYC).", "Our DFT code, r²SCAN single point with electric field gradients (10 atoms, 800 k-points, 800 eV cutoff): 88 s on 4 vCPUs (AMD EPYC).", "Our DFT code, r²SCAN single point (10 atoms, 512 k-points): 35 s on 4 vCPUs (AMD EPYC).", "Together these used 28 vCPU-minutes."]}}